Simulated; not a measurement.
{"formula": "Rb5Li6B11O22", "space_group": "C2", "property": "relaxed structure and ground state", "method": {"name": "r²SCAN+D4", "program": "dft", "in_general": "The crystal is relaxed with density functional theory in a plane-wave PAW code, using r²SCAN+D4, with spin. That is r²SCAN, a meta-GGA functional, with the D4 correction for dispersion forces. DFT starts from a learned potential's guess (PET-MAD or PET-OMat) where that lies near the starting structure, and from the starting structure too where the guess goes far. A few collinear magnetic orders are tried wherever a moment survives, and the relaxation keeps the starting symmetry unless such an order lowers it. All this is at 0 K, for perfectly ordered crystals, without zero-point energy, spin–orbit coupling or a Hubbard U. D4 adds an attraction between pairs of atoms, whose strength goes by their elements, their numbers of neighbours and their estimated charges, and a term for triples. For many elements the pairs' strength can change abruptly with the number of neighbours, which put steps of up to 40 meV per atom in the energies of their measured crystals as we scaled the cells. Such steps turned up with Be, Na, Mg, K, Ca, Cr, Mn, Fe, Co, Ni, Rb, Sr, Tc, Ru, Pd, In, Sn, Cs, Ba, Eu, Re, Os, Tl and Pb, though seldom with some of them. Smaller ones, of up to about 7 meV per atom, also turned up with some of the other elements, most often Mo and W."}, "notes": ["The dispersion term of r²SCAN+D4 can change abruptly with an atom's number of neighbours. As we scaled measured crystals' cells, this put steps of up to 11 meV per atom in the energies of some with Rb. We didn't check this crystal or its elements' references for such a step. One could make its cell and energy wrong."], "structure": {"cell": {"a": 11.576, "b": 7.099, "c": 13.671, "beta": 106.64}, "sites": [["Rb", "2a", 0, 0, 0], ["Rb", "4c", 0.1795, 0.1474, 0.7878], ["Rb", "4c", 0.2031, 0.34, 0.4113], ["Li", "4c", 0.0789, 0.5295, 0.5954], ["Li", "4c", 0.208, 0.3131, 0.0453], ["Li", "4c", 0.2242, 0.6791, 0.7685], ["B", "2b", 0, 0.1551, 0.5], ["B", "4c", 0.0054, 0.8609, 0.409], ["B", "4c", 0.0117, 0.7201, 0.7661], ["B", "4c", 0.0486, 0.4188, 0.1644], ["B", "4c", 0.1452, 0.5628, 0.9261], ["B", "4c", 0.159, 0.9128, 0.3152], ["O", "2b", 0, 0.3439, 0.5], ["O", "2b", 0, 0.7533, 0.5], ["O", "4c", 0.0466, 0.0514, 0.5894], ["O", "4c", 0.0517, 0.5359, 0.2459], ["O", "4c", 0.0628, 0.4131, 0.9142], ["O", "4c", 0.0632, 0.7566, 0.6821], ["O", "4c", 0.0724, 0.8659, 0.2241], ["O", "4c", 0.1167, 0.7148, 0.86], ["O", "4c", 0.131, 0.8837, 0.406], ["O", "4c", 0.1411, 0.3133, 0.1591], ["O", "4c", 0.2337, 0.4827, 0.6842], ["O", "4c", 0.2504, 0.058, 0.0011]], "relaxed_in": "r²SCAN+D4", "starting_structure": "a measured one from the Crystallography Open Database", "before_relaxation": {"space_group": "C2", "cell": {"a": 11.625, "b": 7.101, "c": 13.744, "beta": 106.87}, "sites": [["Rb", "2a", 0, 0, 0], ["Rb", "4c", 0.1758, 0.1466, 0.7871], ["Rb", "4c", 0.2034, 0.3501, 0.4114], ["Li", "4c", 0.0799, 0.5226, 0.5963], ["Li", "4c", 0.2077, 0.3151, 0.0458], ["Li", "4c", 0.2266, 0.6755, 0.7673], ["B", "2b", 0, 0.1541, 0.5], ["B", "4c", 0.0058, 0.8561, 0.4099], ["B", "4c", 0.0134, 0.7168, 0.7655], ["B", "4c", 0.048, 0.4195, 0.1646], ["B", "4c", 0.1471, 0.5635, 0.9269], ["B", "4c", 0.1573, 0.9113, 0.3168], ["O", "2b", 0, 0.3392, 0.5], ["O", "2b", 0, 0.7504, 0.5], ["O", "4c", 0.0457, 0.0479, 0.5894], ["O", "4c", 0.0498, 0.5354, 0.2453], ["O", "4c", 0.0629, 0.416, 0.9139], ["O", "4c", 0.0642, 0.7543, 0.6813], ["O", "4c", 0.0698, 0.8657, 0.225], ["O", "4c", 0.1184, 0.7156, 0.8587], ["O", "4c", 0.1306, 0.8768, 0.4061], ["O", "4c", 0.14, 0.3174, 0.1591], ["O", "4c", 0.2362, 0.4804, 0.6836], ["O", "4c", 0.2495, 0.0596, 0.0011]]}}, "values": {"volume_Å3_per_atom": 12.23, "density_g_per_cm3": 2.9, "formation_energy_eV_per_atom": -2.52, "band_gap_eV": 5.05, "least_direct_gap_eV": 5.18, "magnetic_order": "none"}, "measured": ["Measured at 153 K: a = 11.625 Å, b = 7.101 Å, c = 13.744 Å and β = 106.87° (Yang et al., Crystal Growth & Design, 2011; COD 4500907). The relaxed volume is 0.9% smaller. In the measured cell, the relaxed fractional coordinates put every atom within 0.08 Å of its measured place."], "notes_on_the_results": {"notes": ["Relaxed Rb₅Li₆B₁₁O₂₂: space group C2, 44 atoms in the primitive cell, 12.23 Å³ per atom, 2.90 g/cm³", "Neighbours: Rb1 and Rb2 have 10 O at 2.79 to 3.50 Å and 2 Li at 3.20 to 3.39 Å [more O from 3.78 Å]. Rb3 has 9 O at 2.70 to 3.36 Å and 1 Li at 3.04 Å [1 more O at 3.54 Å]. Li1 has 4 O at 1.88 to 2.09 Å [LiO₄, with angles of 71 to 148°]. Li2 has 5 O at 1.93 to 2.19 Å. Li3 has 4 O at 1.83 to 2.02 Å [LiO₄, with angles of 72 to 133°]. B1, B4, B5 and B6 have 3 O at 1.33 to 1.42 Å. B2 and B3 have 4 O at 1.45 to 1.49 Å. O1, O10, O11 and O12 have 1 B at 1.33 to 1.34 Å, 2 Li at 1.83 to 2.01 Å and 2 Rb at 2.86 to 3.21 Å. O2 and O6 have 2 B at 1.46 to 1.48 Å (118 to 121° apart) and 2 Li at 1.98 to 2.09 Å. O3, O4 and O9 have 2 B at 1.38 to 1.49 Å (116 to 123° apart) and 2 Rb (1 at 2.70 to 2.80 and 1 at 3.26 to 3.37 Å). O5 has 2 B at 1.40 and 1.42 Å (120° apart), 1 Li at 2.19 Å and 2 Rb at 3.12 and 3.32 Å. O7 has 2 B at 1.40 and 1.45 Å (115° apart) and 3 Rb (1 at 3.09, 1 at 3.31 and 1 at 3.50 Å). O8 has 2 B at 1.39 and 1.49 Å (124° apart), 2 Li at 2.02 and 2.19 Å and 2 Rb at 3.33 and 3.37 Å. The shortest Li–B distance is 2.38 Å, Li–Li 2.62 Å and Rb–B 3.22 Å.", "Formation energy: −2.520 eV per atom, from bcc Rb (space group Im-3m), bcc Li (space group Im-3m), α-rhombohedral B (space group R-3m) and O₂ molecules.", "Magnetism: no moments survive from a start with parallel spins.", "Band gap (r²SCAN+D4): 5.05 eV, indirect, from a point near k = (0, 0.67, 0) to Γ. The least direct gap is 5.18 eV, at Γ. Here k is in the reciprocal axes of the conventional cell."]}, "run_times": {"this_calculation": ["The learned potential PET-MAD, first guess at the structure, which DFT may not use (44 atoms): 37 s on 4 vCPUs (Intel Xeon).", "r²SCAN+D4 single point, 2 runs (44 atoms): 13 s (24 k-points, spin-polarised) and 28 s (72 k-points) on 16 vCPUs.", "r²SCAN+D4 relaxation (44 atoms, 24 k-points, 6 steps): 65 s on 16 vCPUs (Intel Xeon).", "r²SCAN+D4 single point with band energies, 2 runs (44 atoms, 24 k-points): 11 s (bands at 14 k-points) and 31 s (bands at 51 k-points) on 16 vCPUs (AMD EPYC).", "Together these used 42 vCPU-minutes."]}}